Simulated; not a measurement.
{"formula": "MgW4O12", "space_group": "P-42m", "property": "orbital make-up of the electronic states", "method": {"name": "r²SCAN+U (U = 3 eV on W), with Löwdin's projections of the states", "program": "our DFT code", "known_error": "In our tests on eleven compounds of Cr to Ni, VASP's U, which acts on other orbitals than our DFT code's, gave the d states 1 to 9 points more of the valence edge, in one made the lowest empty state another band's, and moved the d states' centre up by up to 0.4 eV and the anion's p down by up to 0.6 in the five where those were compared, while another choice of orbitals often changes a share by 10 to 60% of itself."}, "notes": ["Our DFT code projects the states on free atoms' orbitals, made orthogonal by Löwdin's method, and our own script averages over energy, so counts and shares are approximate.", "A shell's centre is the mean energy of the middle 80% of its filled states, over all its element's atoms, and its marks are the means around their 10% and 90% points. Its count includes its share of the bonds, so a formally empty shell has one too.", "What a shell has below the lowest energy that is counted, as in the 2s bands of N, O and F, is left out, so its count can be short.", "Energies are from the Fermi level, and states are counted down to −12 eV. A shell may have gaps between its marks, so its centre is a mean and needn't be a level. Weight in a distant band can pull a mark far out, and the centre too.", "The U lowers the filled states of the shell that it acts on and raises the empty ones, so these figures depend on its size.", "Densities of states are of both spins, and are converged to about 5%, except beside narrow peaks and in dips. Those at the Fermi level are averaged over about 0.1 eV, so beside a steep edge they take in its tail.", "The rest of the states lies in shells that aren't named, such as most elements' outer s, or in no orbital, as between the atoms. Most metals' empty p shells aren't projected on, so their neighbours' counts and shares take in part of that weight.", "These states are calculated without spin–orbit coupling, which would split W 5d.", "The remaining notes are on the crystal's structure and ground state.", "r²SCAN+U can choose the wrong magnetic order, or give one to a crystal that really has none."], "caution": "The crystal's structure or ground state is in some doubt; see the notes after the results.", "values": {"filled_shells": {"W 5d": {"electrons_per_atom": 3.1, "centre_eV": -6.43, "lower_mark_eV": -8.9, "upper_mark_eV": -1.5}, "O 2p": {"electrons_per_atom": 4.9, "centre_eV": -5.37, "lower_mark_eV": -8.3, "upper_mark_eV": -3.3}}, "states_at_the_fermi_level_per_eV_per_atom": 0.13, "mean_states_per_eV_per_atom_in_ranges_from_the_fermi_level": {"−1.5 to 0 eV": 0.079, "−0.3 to 0 eV": 0.13, "0 to 0.3 eV": 0.17, "0 to 1.5 eV": 0.31}, "shares_at_the_fermi_level_percent": {"W 5d": 77, "O 2p": 21, "the rest": 3}, "states_at_the_fermi_level_per_eV_per_atom_of_its_element": {"W 5d": 0.42, "O 2p": 0.038}}, "structure": {"cell": {"a": 5.284, "c": 7.645}, "sites": [["Mg", "1a", 0, 0, 0], ["W", "4m", 0, 0.5, 0.2533], ["O", "2e", 0.5, 0, 0], ["O", "2f", 0.5, 0, 0.5], ["O", "4n", 0.1837, 0.1837, 0.2289], ["O", "4n", 0.3026, 0.3026, 0.7479]], "relaxed_in": "r²SCAN+U (U = 3 eV on W)", "starting_structure": "a calculated one from the Materials Project"}, "ground_state": {"method": "r²SCAN+U", "program": "our DFT code", "energy_above_hull_meV_per_atom": 113, "magnetic_order": "antiferromagnetic"}, "notes_on_the_results": {"notes": ["Within 1.5 eV of the Fermi level the density of states, per eV and atom and averaged over about 0.1 eV, is highest (0.47) at the upper end of that range. Unaveraged, it is under 0.002, as in a gap or a very light band, from about −2.47 to −1.17 eV.", "The remaining notes are on the crystal's structure and ground state.", "The crystal's relaxation began in space group P-4 with 17 atoms in the primitive cell, and ended within 0.03 Å of the higher symmetry of space group P-42m.", "Another structure of this formula, one from the Materials Project in space group Pm, lies 34 meV per atom below the crystal.", "The electrons with a U may settle in several states, and this is the lowest that a search found in this cell.", "The ground state's Fermi level lies about 1.2 eV above a gap of about 1.3 eV, with 4 electrons between them for every 34 atoms.", "The crystal comes out as a metal with its U, which suits insulators: a U favours moments, and an order of charges or orbitals that would open a gap can be missed."]}, "run_times": {"this_property": ["Our DFT code, r²SCAN+U single point with density of states (34 atoms, 147 k-points, 845-point k-mesh for the density of states, spin-polarised): 1.9 min on 16 vCPUs (AMD EPYC)."]}}